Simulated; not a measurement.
{"formula": "NbN", "space_group": "Fm-3m", "property": "dilute substitutional solute", "of": {"solute": "Te"}, "method": {"name": "r²SCAN supercell, relaxed in a fixed cell and corrected for its strain", "program": "dft", "known_error": "In pure non-magnetic metals, plain r²SCAN missed 22 measured heats of solution by 0.13 eV on average and up to 0.5, 32 changes of volume by 0.6 Å³ and up to 3.8, with transition metals' the worst, and 18 bindings with a vacancy by 0.07 eV and up to 0.2, and all three heats at saturation were 0.3 to 0.7 eV too high; no compound was checked."}, "notes": ["One atom of Te took the place of one of N or Nb in a supercell of 54 atoms that repeats every 9.4 Å, and the atoms were relaxed in the fixed cell. Each of two unlike sites was calculated.", "No site between the atoms was calculated. Each relaxation kept its starting symmetry, so a lower form with less would have been missed. Zero-point motion and the entropy of vibrations are left out.", "The remaining notes are on the crystal's structure and ground state.", "A real form can lie above another if it is made at high pressure or temperature. DFT can also misrank two forms, as r²SCAN puts rutile above anatase, and hcp Co above bcc."], "caution": "Some of these results are doubtful; see the notes after them.", "structure": {"cell": {"a": 4.411}, "sites": [["Nb", "4a", 0, 0, 0], ["N", "4b", 0.5, 0.5, 0.5]], "relaxed_in": "r²SCAN", "starting_structure": "a measured one from the Crystallography Open Database"}, "values": {"replaces": "N", "heat_of_solution_from_its_element_eV": 6.01, "chemical_potential_of_the_replaced_atom_for_that_heat_from_its_element_eV": -1.78, "heat_of_solution_at_saturation_eV": 6.49, "change_of_volume_Å3_per_solute_atom": 23.5, "strongest_binding_with_a_neighbouring_vacancy_eV": null}, "ground_state": {"method": "r²SCAN", "program": "dft", "energy_above_hull_meV_per_atom": 231, "magnetic_order": "none"}, "notes_on_the_results": {"notes": ["With a vacancy of N at 3.12 Å, a check fails. The crystal itself has a lower form, into which the defect lets it relax. With the atom put back, the supercell of 54 atoms relaxes to 26 meV per atom under the crystal, or 1.38 eV in all. There Nb has moved furthest, by 0.24 Å, and to within 0.1 Å the space group is Imm2. So any figure below for the binding energy is only as calculated, and doesn't count as a value.", "Its heat of solution on N is 6.01 eV, counted from trigonal Te (space group P3_121). That is for the growth of the host that favours the solute most, with a chemical potential, counted from the element at 0 K, of −1.78 eV for N, in equilibrium with solid Nb₂N from the Materials Project. It would be 6.41 eV on Nb, in the growth that favours each. At saturation the heat on N is 6.49 eV, with chemical potentials, counted from the elements at 0 K, of −0.48 eV for Te and −1.78 eV for N, in equilibrium with solid Nb₂N from the Materials Project and solid NbTe₂ (structure by analogy). That heat depends on how stable solid NbTe₂ really is, for which only a predicted structure was used. The higher that is, the less dissolves. The host lies 128 meV per atom above its competing phases, which set the chemical potentials. Its own atoms' are on average that much higher, and one element's may be several times that, which would shift the heats.", "Relaxing moves the nearest atoms: 6 Nb by 0.38 Å outwards on average. By the cell's stress and the host's bulk modulus, each atom of Te would swell the crystal by 23.5 Å³, or 219% of a mean atom's volume. For the fixed cell's strain, 0.63 eV has been taken off its energy there. For so large a misfit, larger cells changed the heats by up to 0.2 eV in our tests. No moment was put on the solute.", "Its binding energy with a vacancy of N at 3.12 Å is −1.23 eV, so they repel. There the Te, which is on N, moves 0.22 Å towards the empty site. That is counted from the solute and the vacancy in cells of their own, with every cell corrected for its strain. A lone vacancy takes −1.14 eV on N and −0.74 eV on Nb, in the growth for which the heat of solution is given.", "With a vacancy of Nb at 2.21 Å, the Te moves over half way into the empty site, and the cell lies 1.96 eV under the two apart. That can part into other defects than those two, so it isn't counted as a binding, though it may be bound.", "The remaining notes are on the crystal's structure and ground state.", "The crystal lies 231 meV per atom above another structure of this formula, one built by analogy with a form of TaN, in space group P-62m.", "Another structure of this formula, one from the Materials Project in space group P-6m2, lies 225 meV per atom below the crystal."]}, "run_times": {"this_property": ["Choice of a supercell: 3 s on 16 vCPUs (AMD EPYC).", "r²SCAN single point, 5 runs: from 5 s (2 atoms, 18×18×18 k-mesh) to 57 s (53 atoms, 6×6×6 k-mesh) on 4 vCPUs, summing to 1.8 min.", "r²SCAN single point, 12 runs: from 11 s (54 atoms, 3×3×3 k-mesh, spin-polarised) to 82 s (53 atoms, 6×6×6 k-mesh) on 16 vCPUs (AMD EPYC), summing to 7.1 min.", "r²SCAN relaxation in a fixed cell, 10 runs (3×3×3 k-mesh): from 13 s (54 atoms, 4 steps) to 59 s (53 atoms, 16 steps) on 16 vCPUs, summing to 4.9 min.", "r²SCAN relaxation in a fixed cell (53 atoms, 3×3×3 k-mesh, 8 steps): 3 s on one H100 GPU.", "r²SCAN relaxation in a fixed cell (54 atoms, 3×3×3 k-mesh, 4 steps): 23 s on 4 vCPUs (AMD EPYC 9R45).", "Together these used 3.4 vCPU-hours and 3 s of an H100.", "Its runs, timed or not, include those on the perfect crystal, but not any shared ones behind its elements' energies and its competing phases."]}}